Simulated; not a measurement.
{"formula": "CoRuAlGe", "space_group": "F-43m", "property": "relaxed structure and formation energy", "method": {"name": "r²SCAN", "program": "dft", "known_error": "On magnetic metals in our tests, it missed measured formation enthalpies by 0.08 eV per atom and volumes by 2% on average. Its competing phases and elements may have used any of our builds. Put on one zero, their energies agreed within 0.13 meV per atom in nine of ten, but about one magnetic run in fifty ended in another state."}, "notes": ["A learned potential took the relaxation's first steps, and DFT finished it. No distortion of lower symmetry was looked for, except any that an order of spins or orbitals brings, so the crystal may be unstable against one.", "The hull is built from a list of measured and predicted phases of these elements, in the same method. Most of those were relaxed by a learned potential and then loosely by DFT, which in a few left the potential's cell as it was.", "In our tests the cohesive energies of 22 transition metals missed by 0.4 eV per atom on average, and a compound carries its elements' errors in proportion.", "The states at the Fermi level are averaged over about 0.1 eV.", "Our list of phases has no other structure of this formula, so none was compared.", "r²SCAN puts the magnetic metals Cr, Fe and Co too low in energy beside many of their compounds, so one that has been made can seem unstable, most of all where that element is among its competing phases. In our tests, the formation energies of CoSb, Co₂P, Zr₂Co, HfCo₂, FeGe, FeSi and Cr₃Si lay about 0.1 to 0.2 eV per atom above measured ones, but those of Pt's alloys with Cr or Fe (CrPt₃, FePt, FePt₃ and Fe₃Pt) lay about as far below.", "r²SCAN can give a metal moments that are too large, or that the real one lacks, and can choose the wrong order."], "caution": "Some of these results are doubtful; see the notes after them.", "values": {"formation_energy_eV_per_atom": -0.342, "energy_above_hull_meV_per_atom": 98, "cohesive_energy_eV_per_atom": 4.97, "band_gap_eV": 0.0, "states_at_fermi_level_per_eV_per_atom": 0.28, "unenhanced_sommerfeld_coefficient_mJ_per_K2_per_mol_of_atoms": 0.67, "density_g_per_cm3": 8.62, "volume_Å3_per_atom": 12.5, "magnetic_order": "antiferromagnetic", "kind_of_order_is_decided_in_this_method": true, "net_moment_μB_per_formula_unit": 0.0, "dimensions_of_bonding": 3, "is_polar": false, "nearest_neighbours_Å": {"Co–Al": 2.53, "Co–Ge": 2.53, "Ru–Al": 2.53}, "neighbours": {"Co": "4 Al at 2.53 Å, 4 Ge at 2.53 Å and 6 Ru at 2.92 Å", "Ru": "4 Al at 2.53 Å, 4 Ge at 2.53 Å and 6 Co at 2.92 Å", "Al": "4 Co at 2.53 Å, 4 Ru at 2.53 Å and 6 Ge at 2.92 Å", "Ge": "4 Co at 2.53 Å, 4 Ru at 2.53 Å and 6 Al at 2.92 Å"}, "lowest_mixture_of_other_formulas": [{"formula": "Ru2Ge3", "space_group": "Pbcn", "share_of_atoms": 0.417, "formation_energy_eV_per_atom": -0.326, "structure_is_from": "the Materials Project"}, {"formula": "Co5RuAl6", "space_group": "Cmmm", "share_of_atoms": 0.25, "formation_energy_eV_per_atom": -0.573, "structure_is_from": "Alexandria"}, {"formula": "CoRuAl2", "space_group": "Fm-3m", "share_of_atoms": 0.25, "formation_energy_eV_per_atom": -0.642, "structure_is_from": "the Materials Project"}, {"formula": "Co", "share_of_atoms": 0.083}], "energy_above_that_mixture_meV_per_atom": 98}, "structure": {"cell": {"a": 5.848}, "sites": [["Co", "4a", 0, 0, 0], ["Ru", "4b", 0.5, 0.5, 0.5], ["Al", "4c", 0.25, 0.25, 0.25], ["Ge", "4d", 0.75, 0.75, 0.75]], "relaxed_in": "r²SCAN", "before_relaxation": {"source": "a calculated one from the Alexandria database", "space_group": "F-43m", "cell": {"a": 5.903}, "sites": [["Co", "4a", 0, 0, 0], ["Ru", "4b", 0.5, 0.5, 0.5], ["Al", "4c", 0.25, 0.25, 0.25], ["Ge", "4d", 0.75, 0.75, 0.75]]}}, "notes_on_the_results": {"notes": ["The formation energy is relative to ferromagnetic fcc Co (lower in r²SCAN than its usual form), hcp Ru, fcc Al and diamond Ge.", "In its magnetic order, a distortion strains the crystal by up to 0.3%, which is averaged out in the structure that is given.", "Its electrons could fill whole bands, but these overlap the next by at least 0.98 eV."]}, "run_times": {"relaxation_and_ground_state": ["The learned potential PET-OMat, first guess at the structure, which DFT may not use (4 atoms): 9 s on 4 vCPUs (AMD EPYC).", "r²SCAN single point, 8 runs: from 5 s (4 atoms, 9×9×9 k-mesh, light settings) to 26 s (8 atoms, 864 k-points, spin-polarised) on 4 vCPUs, summing to 1.9 min.", "r²SCAN relaxation (4 atoms, 9×9×9 k-mesh, spin-polarised, 5 steps): 12 s on 4 vCPUs (AMD EPYC).", "r²SCAN relaxation, 3 runs (spin-polarised): from 12 s (4 atoms, 16×16×16 k-mesh, 4 steps) to 16 s (8 atoms, 864 k-points, 4 steps) on 16 vCPUs (AMD EPYC), summing to 41 s.", "r²SCAN single point with band energies (8 atoms, 864 k-points, bands at 207 k-points, spin-polarised): 18 s on 16 vCPUs (AMD EPYC).", "Together these used 25 vCPU-minutes."]}}